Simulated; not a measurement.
{"subject": "Diffusion of one Sb adatom on Pd(111)", "series": ["Adatoms on Pd(111), in which the adatom changes", "Sb adatoms on metals' close-packed faces, in which the substrate's metal changes"], "substrate": "The cell has Pd₆₄ and one adatom, in 10.96 × 10.96 Å at 60°, and is 22.1 Å high. It was cut from the fcc crystal (a = 3.875 Å in PBEsol), with close-packed rows along x, and its lowest 32 atoms are held. The clean slab was relaxed in each semilocal method, also from one random shake, which found nothing lower by over 0.02 eV. No other reconstruction was tried, whatever the real face does.", "method": {"PBEsol": "Plane-wave PAW in the DFT code, with a cutoff of 420 eV (the middle of a smooth one), 3 × 3 k-points centred on Γ, Gaussian smearing of 0.15 eV extrapolated to zero, and a dipole correction. Sites and saddles were run without spin, unless a test of each found a lower magnetic state. Each site and saddle is converged to 0.03 eV/Å on DFT's own forces, and each saddle's DFT curvature along its path is negative or nearly zero, unless a doubt says otherwise. Forces had an SCF tolerance of 1e-6 eV an atom, which is looser than the default. Each energy had the default, and the program's search for lower electronic states. In a magnetic slab that search keeps the order of the slab's moments.", "r²SCAN+rVV10": "Converged in the same way at its own lattice constant (+0.4%), with a cutoff of 450 eV. Its points began at PBEsol's, and it had no search of its own for other sites or paths.", "RPBE": "Converged in the same way at its own lattice constant (+2.7%), with a cutoff of 420 eV. Its points began at PBEsol's, and it had no search of its own for other sites or paths.", "search": "The learned potential PET-MAD-S v1.6.0, corrected to this case's 8 PBEsol points, proposed the structures. From 6 unlike places it found 2 sites and traced 1 path between sites, and 4 exchanges with one surface atom, of which DFT followed the lowest if it came within about 0.6 eV of the hops. Every energy here is DFT's, but which sites a saddle joins, and the stability of each point in other directions, rest on that corrected potential. An exchange that DFT didn't follow can still end far below the adatom's lowest site.", "left_out": "The energies have no zero-point or thermal part, and no spin–orbit coupling. The cell is neutral, and the surface has no defects but those named."}, "known_errors": ["Against 87 measured barriers on flat faces, mostly of metals, r²SCAN+rVV10's median error is 26% (0.08 eV), more often too high than too low, which misses our mark of 20%. Between cases that share an adatom or a substrate and differ by over 0.1 eV, it has the right order in 169 of 186 pairs, with a mean error of 47% of the mean difference. The measurements have errors too, and those of different laboratories sometimes differ severalfold. On the 67 that all three have, the median errors are 25% in r²SCAN+rVV10, 26% in PBEsol and 19% in RPBE.", "Against 26 measured adsorption energies of metal atoms, nearly all on metals, r²SCAN+rVV10's median error is 26% (0.53 eV; always guessing the measured median gives 15%), and it binds too strongly in 21. That misses our mark of 10%.", "A harder search from other starts, begun on another potential, was made for 24 random cases of this sort. It changed none of 31 barriers by over 0.03 eV, and 2 more had a value in only one of the searches. Rearranged structures are only met by chance, and it met one over 0.1 eV below the usual search's lowest in 1 of those cases. In one its lowest site was 1.6 eV (20%) higher.", "In 15 random cases on flat metals, two more layers with a finer k-mesh and more vacuum changed barriers by a mean of 0.01 eV (2% of their mean size) and at most 0.03 eV, and adsorption energies by a mean of 0.04 eV (1% or less of their mean size) and at most 0.14 eV. In 1 case the larger cell gave no barrier. In one more the two cells' lowest sites were unlike structures, 2.8 eV apart.", "In 11 random cases on flat metals, a wider cell changed barriers by a mean of 0.01 eV (3% of their mean size) and at most 0.07 eV, and adsorption energies by a mean of 0.04 eV (1% of their mean size) and at most 0.11 eV. In one more the two cells' lowest sites were unlike structures, 1.1 eV apart."], "meanings": "An adsorption energy is from the clean slab and the free atom, and is negative where the atom binds. A barrier for hopping is the highest saddle on the lowest route that was found from the adatom's lowest site to a copy of it, less that site's energy. A structure counts as rearranged, and not as a site, if an atom of the slab has left its place, or if the adatom lies over 2 Å below where it would touch the slab from above (by covalent radii).", "doubts": ["Some of these results are doubtful; see the notes after them."], "energies_eV": {"barrier for hopping, in the easiest direction": {"PBEsol": 0.14, "r²SCAN+rVV10": 0.138, "RPBE": 0.12}, "adsorption energy": {"PBEsol": -5.043, "r²SCAN+rVV10": -4.687, "RPBE": -3.922}}, "agreement_between_methods": ["The barrier for hopping spans 0.020 eV among these 3 methods, or 15% of their mean size.", "The adsorption energy spans 1.121 eV among these 3 methods, or 25% of their mean size.", "They agree on the sign of each energy that more than one of them gives."], "rates_per_second": {"about": "At 25, 100, 250 and 400 °C, for crossing one copy of that saddle from the site that its barrier counts from, by transition-state theory with no tunnelling or recrossing. Every method takes PBEsol's prefactors, which treat the adatom alone, on a held slab, as a quantum harmonic oscillator. The prefactors haven't been checked against measurements, and an error of 0.1 eV in a barrier changes a rate 49-fold at 25 °C and 5.6-fold at 400 °C.", "hopping, in the easiest direction": {"prefactor": "2.2e12, 2.2e12, 2.2e12, 2.2e12 (from vibrations of 2.9, 2.9 and 5.5 THz at the site, and 3.8 and 5.5 THz across the saddle)", "note": "The barrier is under 3 kT from 250 °C in RPBE, and from 400 °C in PBEsol and r²SCAN+rVV10. The motion is then no longer by separate hops, and the rate is only a scale.", "PBEsol": "9.6e9, 2.9e10, 1.0e11, 2.0e11", "r²SCAN+rVV10": "1.0e10, 3.0e10, 1.0e11, 2.1e11", "RPBE": "2.1e10, 5.3e10, 1.6e11, 2.8e11", "fastest_over_slowest": "2.2, 1.9, 1.6, 1.4"}}, "routes_in_PBEsol": {"barrier for hopping, in the easiest direction": "Routes of this height span the whole plane. On the corrected potential one of them has 2 moves, of 1.6 and 1.6 Å, and advances by (-1.4, 2.4) Å."}, "sites_and_saddles_in_PBEsol": {"lowest site": {"place": "an hcp hollow (above an atom of the second layer)", "nearest_neighbours_A": "3 Pd at 2.51", "height_over_the_clean_slab's_outermost_atom_A": 1.92, "most_displaced_atom_of_the_slab": "Pd, by 0.08 Å", "adatom's_Bader_charge_e": 0.62, "adatom's_Hirshfeld_moment_muB": 0.0, "change_in_the_work_function_eV": -0.37, "atoms_around_the_adatom_A": "Sb 0.00 0.00 0.00; Pd -1.44 0.83 -1.89; Pd 1.44 0.83 -1.89; Pd 0.00 -1.66 -1.89; Pd 0.00 3.18 -1.90; Pd -2.75 -1.59 -1.90; Pd 2.75 -1.59 -1.90; Pd 0.00 0.00 -4.14"}, "saddle of the hop": {"energy_over_the_lowest_site_eV": 0.14, "place": "a bridge", "nearest_neighbours_A": "2 Pd at 2.46, 1 Pd at 2.81, 1 Pd at 2.93", "height_over_the_clean_slab's_outermost_atom_A": 1.88, "most_displaced_atom_of_the_slab": "Pd, by 0.19 Å", "adatom's_Bader_charge_e": 0.6, "adatom's_Hirshfeld_moment_muB": 0.0, "change_in_the_work_function_eV": -0.33, "adatom's_rough_share_of_the_motion_along_the_path": 0.93, "atoms_around_the_adatom_A": "Sb 0.00 0.00 0.00; Pd -1.53 -0.07 -1.93; Pd 1.53 -0.07 -1.93; Pd 0.00 2.22 -1.72; Pd 0.00 -2.37 -1.72; Pd -2.78 2.33 -1.86; Pd 2.78 2.33 -1.86; Pd -2.77 -2.46 -1.88; Pd 2.77 -2.47 -1.88; Pd 0.00 -0.88 -4.10"}, "other site 1": {"energy_over_the_lowest_site_eV": 0.025, "place": "an fcc hollow (above no atom of the second layer)", "nearest_neighbours_A": "3 Pd at 2.51", "height_over_the_clean_slab's_outermost_atom_A": 1.93, "most_displaced_atom_of_the_slab": "Pd, by 0.08 Å", "adatom's_Bader_charge_e": 0.62, "adatom's_Hirshfeld_moment_muB": 0.0, "change_in_the_work_function_eV": -0.35, "atoms_around_the_adatom_A": "Sb 0.00 0.00 0.00; Pd -1.43 -0.82 -1.90; Pd 1.42 -0.82 -1.90; Pd 0.00 1.65 -1.90; Pd 2.76 1.59 -1.91; Pd 0.00 -3.18 -1.91; Pd -2.76 1.59 -1.91"}}, "clean_surface": {"work_function_eV": {"PBEsol": 5.4, "r²SCAN+rVV10": 5.29, "RPBE": 5.04}, "top_layer's_d_band_centre_from_the_Fermi_level_eV": {"PBEsol": {"Pd": -1.79}}, "largest_Hirshfeld_moment_of_an_atom_muB": {"PBEsol": 0.0, "r²SCAN+rVV10": 0.5, "RPBE": 0.41}}, "free_atom": {"moment_muB": {"PBEsol": 3.0, "r²SCAN+rVV10": 3.0, "RPBE": 3.0}}, "notes_on_the_results": {"doubts": ["The clean slab is magnetic in r²SCAN+rVV10 (up to 0.50 μB on an atom) and RPBE (up to 0.41 μB on an atom), but not in PBEsol. That magnetism may be an error of the functional, which its values then carry."]}, "run_times": ["r²SCAN+rVV10 relaxation of a bulk metal in the DFT code (1 atoms): 9 s on 8 vCPUs (AMD EPYC).", "r²SCAN+rVV10 relaxation of a clean slab (64 atoms): 696 s on 16 vCPUs (AMD EPYC).", "PBEsol relaxation of a bulk metal in the DFT code (1 atoms): 7 s on 8 vCPUs (AMD EPYC).", "PBEsol relaxation of a clean slab, 2 runs (64 atoms): 76 to 222 s each on 16 vCPUs (AMD EPYC).", "search for sites and paths on the learned potential PET-MAD-S v1.6.0 (65 atoms): 243 s on 8 vCPUs (Intel Xeon).", "PBEsol single points that steer the search in the DFT code (65 atoms): 16 s on one H100.", "search for sites and paths on the learned potential PET-MAD-S v1.6.0, corrected to the DFT points so far, 2 runs (65 atoms): 110 to 249 s each on 8 vCPUs (AMD EPYC, Intel Xeon).", "PBEsol points that settle a minimum, and its search for lower states, in the DFT code, 2 runs (65 atoms): 27 to 28 s each on one H100.", "PBEsol points that settle a saddle, and its search for lower states, in the DFT code (65 atoms): 32 s on one H100.", "PBEsol single point of a clean slab, with the search for lower states, in the DFT code (64 atoms): 229 s on 16 vCPUs (AMD EPYC).", "PBEsol states of a free atom in the DFT code (1 atoms): 12 s on 8 vCPUs (AMD EPYC).", "PBEsol single points for the adatom's vibrations in the DFT code, 2 runs (65 atoms): 17 to 19 s each on one H100.", "r²SCAN+rVV10 single point of a clean slab, with the search for lower states, in the DFT code (64 atoms): 250 s on 16 vCPUs (AMD EPYC).", "r²SCAN+rVV10 states of a free atom in the DFT code (1 atoms): 40 s on 8 vCPUs (AMD EPYC).", "r²SCAN+rVV10 points that settle a minimum, and its search for lower states, in the DFT code, 2 runs (65 atoms): 28 to 35 s each on one H100.", "r²SCAN+rVV10 points that settle a saddle, and its search for lower states, in the DFT code (65 atoms): 45 s on one H100.", "RPBE relaxation of a bulk metal in the DFT code (1 atoms): 12 s on 8 vCPUs (AMD EPYC).", "RPBE relaxation of a clean slab, 2 runs (64 atoms): 30 to 203 s each on 16 vCPUs (AMD EPYC).", "RPBE single point of a clean slab, with the search for lower states, in the DFT code (64 atoms): 193 s on 16 vCPUs (AMD EPYC).", "RPBE states of a free atom in the DFT code (1 atoms): 14 s on 8 vCPUs (AMD EPYC).", "RPBE points that settle a minimum, and its search for lower states, in the DFT code, 2 runs (65 atoms): 40 to 51 s each on one H100.", "RPBE points that settle a saddle, and its search for lower states, in the DFT code (65 atoms): 31 s on one H100."]}